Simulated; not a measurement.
{"formula": "C2H6N3O4PS", "space_group": "Cc", "property": "relaxed structure and formation energy", "method": {"name": "r²SCAN+rVV10", "program": "dft", "known_error": "On molecular and organic crystals with hydrogen in our tests, none with a Hubbard U, it put 14 formation energies 0.1 eV per atom below their measured enthalpies, and made volumes 5% too small, on average. Its competing phases and elements may have used any of our builds. Put on one zero, their energies agreed within 0.13 meV per atom in nine of ten, but about one magnetic run in fifty ended in another state."}, "notes": ["The hull is built from a list of measured and predicted phases of these elements, in the same method. Most of those were relaxed by a learned potential and then loosely by DFT, which in a few left the potential's cell as it was.", "The formation energy leaves out zero-point energy, which matters with so much hydrogen, and in our tests those of compounds rich in N–H bonds lay 0.06 to 0.19 eV per atom below their measured enthalpies.", "The cohesive energy is relative to free atoms, and not to free molecules.", "An organic compound can lie far above the hull and still keep, since its bonds change only over high barriers.", "The groups are judged by their atoms' distances, and leave out bonds to metals.", "A label such as C1 counts that element's sites, in the structure's order.", "Our list of phases has no other structure of this formula, so none was compared.", "In a crystal of molecules, the gap in r²SCAN+rVV10 was typically 35 to 45% narrower than by G₀W₀ in our tests."], "structure": {"cell": {"a": 4.378, "b": 21.835, "c": 7.446, "beta": 95.41}, "sites": [["C", "4a", 0, 0.1304, 0], ["C", "4a", 0.0764, 0.2389, 0.0484], ["H", "4a", 0.0105, 0.1014, 0.5432], ["H", "4a", 0.0513, 0.0604, 0.8309], ["H", "4a", 0.1274, 0.2874, 0.0408], ["H", "4a", 0.3132, 0.3703, 0.7559], ["H", "4a", 0.3559, 0.4587, 0.5196], ["H", "4a", 0.4189, 0.0216, 0.2331], ["P", "4a", 0.4742, 0.0638, 0.5011], ["O", "4a", 0.1209, 0.4892, 0.1083], ["O", "4a", 0.2078, 0.3875, 0.9592], ["O", "4a", 0.225, 0.093, 0.6121], ["O", "4a", 0.2876, 0.0429, 0.3212], ["N", "4a", 0.4023, 0.3463, 0.6512], ["N", "4a", 0.4448, 0.2853, 0.6788], ["N", "4a", 0.4739, 0.4269, 0.4496], ["S", "4a", 0.163, 0.1884, 0.8803]], "relaxed_in": "r²SCAN+rVV10", "before_relaxation": {"source": "a measured one from the Crystallography Open Database", "space_group": "Cc", "cell": {"a": 4.412, "b": 21.902, "c": 7.519, "beta": 94.53}, "sites": [["C", "4a", 0, 0.1308, 0], ["C", "4a", 0.0792, 0.2385, 0.0489], ["H", "4a", 0.0255, 0.1029, 0.556], ["H", "4a", 0.0333, 0.065, 0.8425], ["H", "4a", 0.1252, 0.2799, 0.0442], ["H", "4a", 0.3209, 0.3678, 0.7321], ["H", "4a", 0.355, 0.4518, 0.4978], ["H", "4a", 0.4157, 0.0166, 0.2451], ["P", "4a", 0.4784, 0.0646, 0.5007], ["O", "4a", 0.1197, 0.488, 0.1072], ["O", "4a", 0.2135, 0.3877, 0.9591], ["O", "4a", 0.2305, 0.0943, 0.6071], ["O", "4a", 0.3012, 0.0436, 0.3218], ["N", "4a", 0.4051, 0.3462, 0.651], ["N", "4a", 0.4515, 0.2846, 0.6783], ["N", "4a", 0.4721, 0.4263, 0.4498], ["S", "4a", 0.1636, 0.188, 0.88]]}}, "values": {"formation_energy_eV_per_atom": -0.778, "energy_above_hull_meV_per_atom": 142, "cohesive_energy_eV_per_atom": 4.42, "band_gap_eV": 3.96, "gap_is_direct": false, "least_direct_gap_eV": 3.98, "density_g_per_cm3": 1.87, "volume_Å3_per_atom": 10.42, "magnetic_order": "none", "covalent_groups_of_non_metals_per_formula_unit": {"C2H4N3S": 1, "H2PO4": 1}, "dimensions_of_bonding": 0, "is_polar": true, "nearest_neighbours_Å": {"H–N": 1.01, "H–O": 1.02, "C–H": 1.09, "C–N": 1.29, "P–O": 1.51, "C–S": 1.74}, "neighbours": {"C1": "2 N at 1.31 and 1.34 Å (125° apart) and 1 S at 1.74 Å", "C2": "1 H at 1.09 Å, 1 N at 1.29 Å and 1 S at 1.74 Å (N–C–S 115°)", "H1": "1 O at 1.04 Å, facing 1 O at 1.43 Å (O–H···O 176°)", "H2": "1 N at 1.01 Å, facing 1 O at 1.99 Å (N–H···O 143°)", "H3": "1 C at 1.09 Å", "H4 and H5": "1 N at 1.04 Å, facing 1 O at 1.67 to 1.71 Å (N–H···O 161 to 171°)", "H6": "1 O at 1.02 Å, facing 1 O at 1.52 Å (O–H···O 178°)", "P": "4 O (1 at 1.51, 1 at 1.53 and 2 at 1.57 Å)", "O1": "1 P at 1.51 Å", "O2": "1 H at 1.43 Å (bonded to another atom) and 1 P at 1.53 Å", "O3 and O4": "1 H at 1.02 to 1.04 Å and 1 P at 1.57 Å", "N1": "1 H at 1.04 Å, 1 C at 1.34 Å and 1 N at 1.36 Å (C–N–N 117°)", "N2": "1 C at 1.29 Å and 1 N at 1.36 Å (C–N–N 111°)", "N3": "2 H at 1.01 and 1.04 Å (119° apart) and 1 C at 1.31 Å", "S": "2 C at 1.74 Å (88° apart)"}, "lowest_mixture_of_other_formulas": [{"formula": "NH4H2PO4", "space_group": "Fdd2", "share_of_atoms": 0.706, "formation_energy_eV_per_atom": -1.296, "structure_is_from": "the Materials Project"}, {"formula": "N2", "space_group": "P4_2/mnm", "share_of_atoms": 0.118, "formation_energy_eV_per_atom": -0.047, "structure_is_from": "the Materials Project"}, {"formula": "C", "share_of_atoms": 0.118}, {"formula": "S", "share_of_atoms": 0.059}], "energy_above_that_mixture_meV_per_atom": 142}, "measured": ["Measured at 120 K: a = 4.412 Å, b = 21.902 Å, c = 7.519 Å and β = 94.53° (Matulková et al., CrystEngComm, 2013; COD 7214028). The relaxed volume is 2.2% smaller. In the measured cell, the relaxed fractional coordinates put every atom but H within 0.05 Å of its measured place, and every H within 0.22 Å. A measured place of H is often rough, above all where it was found with X-rays, which hardly see H and put it too near the atom that it is bonded to.", "Measured: volume 10.65 Å³/atom (120 K, diffraction)."], "notes_on_the_results": {"notes": ["DFT reaches this structure both by itself and after a learned potential has taken the relaxation's first steps. No distortion of lower symmetry was looked for, except any that an order of spins or orbitals brings, so the crystal may be unstable against one.", "The strongest bonds, judged by their lengths, form separate C₂H₄N₃S and H₂PO₄ groups, and the shortest contact between those is H–O at 1.43 Å. That joins two of one kind of part, and not parts of different kinds. Between atoms other than H it is O–O at 2.47 Å.", "The formation energy is relative to graphite, H₂ molecules, black P (measured enthalpies usually start from red P or else from white P, which lies higher), O₂ molecules, N₂ molecules and orthorhombic S₈.", "The relaxed crystal is itself among the listed phases, and the Materials Project or the COD lists a sample in its space group.", "No moments survive from a start with parallel spins.", "The band gap is indirect, from a point near k = (0.1, 1, 0.35) to Γ. The least direct gap lies at the zone-boundary point k = (0, 1, 0). Here k is in the reciprocal axes of the conventional cell."]}, "run_times": {"relaxation_and_ground_state": ["The learned potential PET-MAD, first guess at the structure, which DFT may not use (34 atoms): 19 s on 4 vCPUs (Intel Xeon).", "r²SCAN+rVV10 single point, 2 runs (34 atoms, 36 k-points, spin-polarised): 13 to 14 s each on 16 vCPUs (AMD EPYC).", "r²SCAN+rVV10 relaxation, 4 runs (34 atoms): from 12 s (20 k-points, 6 steps) to 31 s (36 k-points, 11 steps) on 16 vCPUs, summing to 80 s.", "r²SCAN+rVV10 single point with band energies, 2 runs (34 atoms, 36 k-points): 11 s (bands at 23 k-points) and 19 s (bands at 78 k-points) on 16 vCPUs (AMD EPYC).", "Together these used 38 vCPU-minutes."]}}